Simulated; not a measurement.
{"formula": "BiTiGeO6", "space_group": "P-31c", "property": "magnetic ground state among collinear orders", "method": {"name": "r²SCAN", "program": "dft", "known_error": "On oxides and halides that come out as metals without a U in our tests, it told rightly whether a magnet has a net moment or is an antiferromagnet in 25 of 44, and gave moments to 32 of 38 that have no magnetic order. Its competing phases and elements may have used any of our builds. Put on one zero, their energies agreed within 0.13 meV per atom in nine of ten, but about one magnetic run in fifty ended in another state."}, "notes": ["The values leave out spin–orbit coupling."], "values": {"magnetic_order": "none", "kind_of_order_is_decided_in_this_method": true, "net_moment_μB_per_formula_unit": 0.0}, "structure": {"cell": {"a": 5.072, "c": 9.393}, "sites": [["Bi", "2b", 0, 0, 0], ["Ti", "2c", "1/3", "2/3", 0.25], ["Ge", "2d", "2/3", "1/3", 0.25], ["O", "12i", 0.0097, 0.3707, 0.6397]], "relaxed_in": "r²SCAN", "starting_structure": "a calculated one from the Alexandria database"}, "ground_state": {"method": "r²SCAN", "program": "dft", "energy_above_hull_meV_per_atom": 85}, "notes_on_the_results": {"notes": ["No lower state came from starting with parallel spins."]}}